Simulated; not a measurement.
{"formula": "AgAu4Ga", "space_group": "Imma", "property": "Bader charges", "method": {"name": "r²SCAN, with Bader's analysis of the density", "program": "our DFT code", "known_error": "In our tests on over 100 crystals, our DFT code's and VASP's mean charges of an element differed by 0.01 e in the median, and by about 0.3 e at most, in perchlorates, where our DFT code's match a calculation with all the electrons."}, "notes": ["Sites are numbered by element in the order of the structure's list, and are given only where an element's atoms differ by 0.05 e or more.", "A Bader charge is not an oxidation state: in a salt it's usually smaller, and in an alloy it also counts how the atoms share the space.", "Our own script averages the atoms' charges, and gives any maximum of the density on a bond between two like atoms of a non-metal or metalloid to those atoms.", "Electrons between the atoms, as in an electride, count as an atom's unless the density has a maximum there.", "The values leave out spin–orbit coupling."], "structure": {"cell": {"a": 4.695, "b": 16.694, "c": 5.377}, "sites": [["Ag", "4e", 0, 0.25, 0.4076], ["Au", "8h", 0, 0.0808, 0.4212], ["Au", "8h", 0, 0.1639, 0.9059], ["Ga", "4a", 0, 0, 0]], "relaxed_in": "r²SCAN", "starting_structure": "a calculated one from the Alexandria database"}, "values": {"mean_charges_e": {"Ag": 0.24, "Au": -0.25, "Ga": 0.77}, "charges_of_unlike_sites_e": {"Au1": -0.31, "Au2": -0.2}, "mean_basin_volumes_Å3": {"Ag": 16.0, "Au": 19.1, "Ga": 12.7}}, "ground_state": {"method": "r²SCAN", "program": "our DFT code", "energy_above_hull_meV_per_atom": 48, "magnetic_order": "none"}, "notes_on_the_results": {"notes": ["The remaining notes are on the crystal's structure and ground state.", "The crystal's relaxation began in space group C2/c with 12 atoms in the primitive cell, and ended within 0.03 Å of the higher symmetry of space group Imma."]}, "run_times": {"this_property": ["Our DFT code, r²SCAN single point with Bader charges (12 atoms, 405 k-points): 21 s on 16 vCPUs (Intel Xeon)."]}}